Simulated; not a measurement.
{"formula": "SmNi9In2", "space_group": "P4/mbm", "property": "magnetic ground state among collinear orders", "method": {"name": "r²SCAN", "program": "our DFT code", "known_error": "On metals of V to Ni other than oxides and halides in our tests, it told rightly whether a magnet has a net moment or is an antiferromagnet in 82 of 96, made strong magnets' net moments 14% too large on average, and gave moments to 13 of 22 that have no magnetic order. Its competing phases and elements may have used any of our builds. Put on one zero, their energies agreed within 0.13 meV per atom in nine of ten, but about one magnetic run in fifty ended in another state."}, "notes": ["The moments are spins alone, and a site's is that within a sphere whose radius is about 0.4 of its atom's shortest bond.", "A label such as Ni1 counts that element's sites, in the structure's order.", "Sm is calculated as trivalent, with its 4f electrons held in the core, so their moment and levels are left out. Its PAW file is pslibrary's, regenerated with an added f projector that was set by agreement with VASP.", "Plain r²SCAN's moments in the antiferromagnetic metals that we tested were about right where the measured ones are large, but 1 to 2 μB too high where those are about 2 μB or less. Plain r²SCAN also gives moments, small or large, to many metals that have no magnetic order."], "caution": "Some of these results are doubtful; see the notes after them.", "values": {"magnetic_order_without_4f_moments": "antiferromagnetic", "kind_of_order_is_decided_in_this_method": true, "net_moment_without_4f_moments_μB_per_formula_unit": 0.0, "site_moments_without_4f_moments_μB": {"Ni1": [0.54, -0.54], "Ni2": [0.63, -0.63], "Ni3": [0.46, -0.46]}, "list_of_orders": [{"order": "the ground state's order (spins opposed in all of the Ni3–Ni3 pairs at 2.45 Å, none of the Ni2–Ni2 pairs at 2.52 Å, none at 3.57 Å, none of the Ni1–Ni3 pairs at 3.93 Å and all of the Ni1–Ni1 pairs at 4.84 Å)", "energy_meV_per_magnetic_atom": -8.5}, {"order": "parallel spins", "energy_meV_per_magnetic_atom": 0}, {"order": "spins opposed in none of the Ni3–Ni3 pairs at 2.45 Å, half of the Ni2–Ni2 pairs at 2.52 Å and all at 3.57 Å (0.4 μB on only 2/3 of the Ni)", "energy_meV_per_magnetic_atom": 11.8}]}, "structure": {"cell": {"a": 8.168, "c": 4.862}, "sites": [["Sm", "2a", 0, 0, 0], ["Ni", "2c", 0, 0.5, 0.5], ["Ni", "8j", 0.0653, 0.2077, 0.5], ["Ni", "8k", 0.176, 0.676, 0.2528], ["In", "4g", 0.3756, 0.8756, 0]], "relaxed_in": "r²SCAN", "starting_structure": "a calculated one from the Materials Project"}, "ground_state": {"method": "r²SCAN", "program": "our DFT code", "energy_above_hull_meV_per_atom": 0}, "notes_on_the_results": {"notes": ["By their coarse meshes of k-points, the list's energies can be several meV off.", "Spins are parallel out to 2.40 Å, and opposed in all of the Ni3–Ni3 pairs at 2.46 Å and in none of the Ni2–Ni3 pairs at 2.50 Å. The spins form (001) layers 1.2 to 2.5 Å apart, three up and three down.", "This is the lowest state found from 84 collinear starts. The list's distances and energies, per Ni, are from rougher runs with fewer k-points, on the structure relaxed from parallel spins. With the two compared states relaxed and with the full k-points, this state lies 8.6 meV per Ni below parallel spins. The list leaves out further states, from +13.0 up."]}}